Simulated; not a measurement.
{"formula": "CrHPO3·2H2O", "space_group": "P2_12_12_1", "property": "band gap and magnetic moments under pressure", "method": {"name": "r²SCAN+U (U = 1 eV on Cr), from cells of slightly less and more volume with the shape and atoms relaxed, at 0 K", "program": "dft", "known_error": "In our tests of r²SCAN on nine mostly stiff crystals without moments, the gap's dE/d ln V was on average 1.0 eV from the measured one and its dE/dP 7 meV per GPa, though a soft crystal's error per GPa can be many times that, and those tests say nothing of a magnet's slopes."}, "notes": ["The remaining notes are on the crystal's structure and ground state.", "In our tests on oxides, the gap in r²SCAN with a U missed measured ones by 0.5 eV on average, and was about as often too wide as too narrow.", "r²SCAN+U can choose the wrong magnetic order, or give one to a crystal that really has none."], "values": {"gap_slope_with_pressure_meV_per_GPa": -24.6, "gap_slope_with_log_volume_eV": 1.16, "least_direct_gap_slope_with_log_volume_eV": 1.13, "log_moment_slope_with_log_volume": 0.05, "hydrostatic_bulk_modulus_GPa": 46.9}, "structure": {"cell": {"a": 6.755, "b": 7.501, "c": 9.19}, "sites": [["Cr", "4a", 0.2272, 0.034, 0.0934], ["H", "4a", 0.0229, 0.448, 0.1561], ["H", "4a", 0.0709, 0.6455, 0.1784], ["H", "4a", 0.1209, 0.3207, 0.9375], ["H", "4a", 0.1309, 0.6944, 0.8883], ["H", "4a", 0.1926, 0.6228, 0.5341], ["P", "4a", 0.016, 0.3173, 0.6489], ["O", "4a", 0.0048, 0.4699, 0.5382], ["O", "4a", 0.0245, 0.8816, 0.6955], ["O", "4a", 0.0356, 0.0578, 0.3081], ["O", "4a", 0.191, 0.2967, 0.0308], ["O", "4a", 0.217, 0.2237, 0.644]], "relaxed_in": "r²SCAN+U (U = 1 eV on Cr)", "starting_structure": "a calculated one from the Materials Project"}, "ground_state": {"method": "r²SCAN+U", "program": "dft", "energy_above_hull_meV_per_atom": 49, "band_gap_eV": 2.67, "magnetic_order": "antiferromagnetic"}, "notes_on_the_results": {"notes": ["With 2% less and more volume (steps of 0.02 in ln V), and the shape and atoms relaxed, in the same magnetic order, the pressure changes by +0.97 and −0.90 GPa, which is a bulk modulus of 46.9 GPa. Each 1% of volume changes a by 0.19%, b by 0.22% and c by 0.59%.", "The r²SCAN+U gap changes by −25 meV when squeezed and by +21 meV when stretched, so dE/d ln V is 1.16 eV and dE/dP is −24.6 meV per GPa.", "The least direct gap changes by −24 meV when squeezed and by +21 meV when stretched, so its dE/d ln V is 1.13 eV and its dE/dP is −24.1 meV per GPa.", "The integral of the spin density's size, which is 0.34 μB per atom, changes by −0.10% when squeezed and by +0.09% when stretched, so d ln m/d ln V is 0.05."]}, "run_times": {"this_property": ["r²SCAN+U relaxation in a fixed cell, 8 runs (48 atoms, 96 k-points, spin-polarised): from 91 s (3 steps) to 3.7 min (7 steps) on 16 vCPUs (AMD EPYC), summing to 21 min.", "r²SCAN+U single point with band energies, 3 runs (48 atoms, 96 k-points, spin-polarised): from 64 s (bands at 35 k-points) to 94 s (bands at 57 k-points) on 16 vCPUs (AMD EPYC), summing to 4.2 min.", "Together these used 6.6 vCPU-hours."]}}